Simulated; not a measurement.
{"formula": "Tc2H", "space_group": "P-3m1", "property": "optical response and colour of a metal", "method": {"name": "r²SCAN", "program": "dft", "known_error": "In our tests on 21 metals, its reflectance near 633 nm missed the measured one by 4 percentage points in the median, but by 19 to 28 in copper, TiN and AuAl₂, and in an earlier test by 38 in VN."}, "notes": ["The spectrum is that of independent particles, without local fields or spin–orbit coupling. The free electrons' damping isn't calculated, but taken as 0.1 eV. The transitions between bands are smeared by 0.1 eV, and their lifetimes, which would smooth peaks and dips, are left out.", "A reflectance is a flat surface's at normal incidence, and the colour is that of its mirror reflection in daylight. They and ε are means over polarisations. The film is free-standing and has that mean ε, and the sunlight is AM1.5G. The sphere is far smaller than the wavelength, and a value for a range is a mean over photon energy.", "The lowest plasmon is taken as the first energy at which ε₁ rises through zero with an ε₂ under 2, or under 5 if that zero is sharp. The strongest peak of energy loss can lie far higher. Over 8 eV ε₁ often grazes zero, so the plasmon can be many eV wide, and another zero could have counted. Its energy hasn't been tested against measurement."], "values": {"unscreened_plasma_energy_of_free_electrons_eV": 6.46, "least_unscreened_plasma_energy_over_polarisations_eV": 6.33, "polarisation_of_plasmon_and_onset": "none, as they are those of the mean ε", "lowest_plasmon_eV": 8.42, "interband_onset_eV": null, "reflectance_percent": {"450 nm": 67, "550 nm": 60, "633 nm": 57, "650 nm": 56}, "permittivity_at_633_nm": {"ε1": 21, "ε2": 30}, "interband_ε2": {"0.5 eV": 25, "0.75 eV": 22, "1 eV": 33, "1.25 eV": 29, "1.5 eV": 26, "2 eV": 31, "3 eV": 32, "5 eV": 12}, "colour_CIELAB": {"L*": 82, "a*": 0, "b*": -5, "C*": 5}, "sunlight_absorbed_by_an_opaque_piece_percent": 38, "daylight_through_a_10_nm_film_percent": 10, "width_of_hyperbolic_range_eV": 0.0, "absorption_of_a_small_sphere_in_water_um2_per_um3": {"400 to 700 nm": 5.9, "700 to 1350 nm": 4.0}, "mean_interband_ε2_from_800_to_2500_nm": 27}, "structure": {"cell": {"a": 2.803, "c": 4.441}, "sites": [["Tc", "2d", "1/3", "2/3", 0.2644], ["H", "1a", 0, 0, 0]], "relaxed_in": "r²SCAN", "starting_structure": "a calculated one, made by putting other elements into a structure from the Materials Project or the Crystallography Open Database and relaxing it with the learned potential PET-OMat"}, "ground_state": {"method": "r²SCAN", "program": "dft", "energy_above_hull_meV_per_atom": 0, "magnetic_order": "none"}, "notes_on_the_results": {"notes": ["The free electrons' plasma energy is 6.46 eV (6.3 across c and 6.7 along c). The mean ε₁ first rises through zero at 1.10 eV, but with an ε₂ of 36 that is too damped to count as a plasmon. The lowest zero that is sharp, or has little loss, is the plasmon at 8.42 eV.", "Up to 8 eV, the mean ε₂ of the transitions between bands has local peaks of 33 at 1.1 eV, 49 at 2.6 eV and 37 at 3.4 eV. It is already over 1 at 0.3 eV, the lowest energy that is looked at, so no onset is given. A clear window, in which it stays under 1 just above the plasmon, is looked for only where the plasmon lies under 5 eV.", "At 633 nm, depending on the polarisation, it reflects 56% across c and 59% along c, a contrast of 3 points.", "The absorption of a small sphere of it in water has no strong, clear peak between 0.5 and 5 eV, but rises to 29 μm² per μm³ by 5 eV. The sphere's plasmon needs ε₁ near −3.5 and a small ε₂.", "From 1.02 eV to 1.43 eV, ε₁ is negative for one polarisation and positive for another, and that is the widest of several such stretches. But to count as hyperbolic it has to be larger in size than ε₂ in both, and no such range is 0.05 eV wide. Within that stretch it comes nearest at 1.20 eV, where ε is 5.0 + 26i across c and −6.3 + 46i along c."]}, "run_times": {"this_property": ["r²SCAN single point with independent-particle optics (3 atoms, 2,250 k-points, 40 bands, k·p interpolation between the k-points): 15 s on 4 vCPUs (AMD EPYC)."]}}